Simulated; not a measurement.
{"formula": "Mo3SCl7", "space_group": "P3m1", "property": "magnetic ground state among collinear orders", "method": {"name": "r²SCAN+U+rVV10 (U = 2.7 eV on Mo)", "program": "dft", "known_error": "On oxides and halides with a U in our tests, it told rightly whether a magnet has a net moment or is an antiferromagnet in 158 of 184, missed measured ordered moments by 0.3 μB on average, and gave an order to 10 of 11 that really have none. Its competing phases and elements may have used any of our builds. Put on one zero, their energies agreed within 0.13 meV per atom in nine of ten, but about one magnetic run in fifty ended in another state."}, "notes": ["The moments are spins alone, and a site's is that within a sphere whose radius is about 0.4 of its atom's shortest bond. That holds only a third to three quarters of a 4d or 5d ion's spin."], "caution": "Some of these results are doubtful; see the notes after them.", "values": {"magnetic_order": "ferrimagnetic", "kind_of_order_is_decided_in_this_method": false, "net_moment_μB_per_formula_unit": 3.0, "magnetisation_T": 0.13, "site_moments_μB": {"Mo": [2.12, -2.07]}, "list_of_orders": [{"order": "spins opposed in 2/3 of the Mo–Mo pairs at 3.17 Å, none at 3.81 Å and all at 5.94 Å", "energy_meV_per_magnetic_atom": -221}, {"order": "spins opposed in 2/3 of the Mo–Mo pairs at 3.17 Å, none at 3.81 Å and none at 5.94 Å", "energy_meV_per_magnetic_atom": -220}, {"order": "the ground state's order (spins opposed in 2/3 of the Mo–Mo pairs at 3.17 Å, 2/3 at 3.81 Å and none at 5.94 Å)", "energy_meV_per_magnetic_atom": -214}, {"order": "spins opposed in 2/3 of the Mo–Mo pairs at 3.17 Å, 2/3 at 3.81 Å and all at 5.94 Å (0.7 to 1.9 μB on Mo)", "energy_meV_per_magnetic_atom": -92}, {"order": "parallel spins", "energy_meV_per_magnetic_atom": 0}]}, "structure": {"cell": {"a": 7.195, "c": 5.824}, "sites": [["Mo", "3d", 0.1625, 0.8375, 0], ["S", "1a", 0, 0, 0.2379], ["Cl", "1b", "1/3", "2/3", 0.7462], ["Cl", "3d", 0.4958, 0.5042, 0.2333], ["Cl", "3d", 0.8372, 0.1628, 0.7557]], "relaxed_in": "r²SCAN+U+rVV10 (U = 2.7 eV on Mo)", "starting_structure": "a calculated one, made by putting other elements into a structure from the Materials Project or the Crystallography Open Database and relaxing it with the learned potential PET-OMat"}, "ground_state": {"method": "r²SCAN+U+rVV10", "program": "dft", "energy_above_hull_meV_per_atom": 18}, "notes_on_the_results": {"notes": ["By their coarse meshes of k-points, the list's energies can be several meV off.", "The crystal's relaxation moved far from the starting structure.", "One compound that might be among its lowest competing phases, Mo₁₅S₁₉ (from the Materials Project, space group P6_3/m, with 68 atoms in its primitive cell), went uncalculated, so the energy above the hull may be too low.", "The magnetic order is undecided, since most of the net moment is that of Mo spins, alone or in chains or layers, on which the other spins' couplings largely cancel, and no order was obtained that differs only in that these alternate. The values are for the one that ends lowest. Spins are opposed in 2/3 of the Mo–Mo pairs at 3.51 Å and in 2/3 at 3.69 Å.", "This is the lowest state found from 23 collinear starts. The list's distances and energies, per Mo, are from rougher runs with fewer k-points, on one structure from earlier in the search, far from the final one. With the two compared states relaxed and with the full k-points, this state lies 10.6 meV per Mo below parallel spins. The order that is lowest in the list ends 337 meV per Mo above this one. The list leaves out further states, from −1.7 up.", "In its magnetic order, a distortion strains the crystal by up to 1.5% and shifts atoms by up to 0.04 Å, which is averaged out in the structure that is given.", "A U works against bonds between atoms of Mo or W, and favours moments in their place. In our tests the U stretched the Mo–Mo pairs of four halides 0.6 to 0.7 Å beyond their measured lengths, which r²SCAN alone missed by 0.2 to 0.3. It stretched two other crystals' by 0.2, and left several as they were. In this crystal, atoms of Mo or W have moments, and their polyhedra share edges or faces. Not all such neighbours really bond. But if these do, their moments, their couplings and the gap may be false, and a form with shorter bonds may be more stable.", "The gap in r²SCAN+U+rVV10 may be too narrow, but a U on Mo or W can also open a gap in a crystal that is really a metal."]}}